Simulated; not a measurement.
{"formula": "Ca4N2S", "space_group": "Cmcm", "property": "surface energy and band edges", "of": {"face": "(0 0 1)", "termination": "half a plane of CaS, with Ca at 1.74 Å beneath it as cut"}, "method": {"name": "r²SCAN on a slab, with HSE06 for the band edges that are marked so", "program": "dft", "known_error": "In our tests on ten faces, ionisation energies were on average 0.4 eV off in HSE06 and 0.8 in r²SCAN, and up to 1.1 and 1.7 too low (MgO), and seven faces' affinities 0.3 and 0.4 eV off on average, and up to 0.9 and 1.2; the surface energy is untested."}, "notes": ["The band edges are the crystal's own, and leave out the face's states in the gap.", "The cut leaves half of one plane on each side, and a face that ends in a whole plane can have very different values.", "The cut breaks 13.5 Ca–S (2.95 to 3.27 Å) and 4.5 Ca–N (2.37 Å) bonds per nm², for the two new faces together.", "The slab is bare and stoichiometric. A learned potential (PET-OMat) chose its cut and starting positions, from which r²SCAN relaxed it, with its middle held. A reconstruction may have been missed.", "The remaining notes are on the crystal's structure and ground state.", "The gap in r²SCAN is typically 20 to 30% too narrow, by our tests."], "structure": {"cell": {"a": 3.667, "b": 12.106, "c": 11.931}, "sites": [["Ca", "4a", 0, 0, 0], ["Ca", "4c", 0, 0.4439, 0.25], ["Ca", "8f", 0, 0.2642, 0.604], ["N", "8f", 0, 0.3639, 0.069], ["S", "4c", 0, 0.1111, 0.25]], "relaxed_in": "r²SCAN", "starting_structure": "a calculated one from the Alexandria database", "slab": {"atoms": 56, "thickness_A": 23.9, "surface_cell": {"a": 3.67, "b": 12.11, "gamma": 90.0}}}, "values": {"surface_energy_J_per_m2": 0.93, "ionisation_energy_eV": 2.63, "electron_affinity_eV": 1.26, "ionisation_energy_hse06_eV": 2.89, "electron_affinity_hse06_eV": 0.99, "gap_at_face_eV": 0.21, "empty_surface_states_below_conduction_bottom_eV": 1.16, "tensile_surface_stress_averaged_over_directions_N_per_m": 0.0, "outer_atoms_move_out_from_slab_middle_A": {"S": -0.26, "Ca": -0.12}}, "ground_state": {"method": "r²SCAN", "program": "dft", "energy_above_hull_meV_per_atom": 17, "magnetic_order": "none"}, "notes_on_the_results": {"notes": ["Another cut of this face gives 0.84 J/m², as the mean of its two sides."]}, "run_times": {"this_property": ["The learned potential PET-OMat, first guess at the structure, which DFT may not use (14 atoms): 11 s on 4 vCPUs (AMD EPYC).", "The learned potential PET-OMat, screening and relaxations of candidate slabs, 3 runs (at most 128 atoms): from 40 s (1 face) to 6.9 min (14 faces) on 16 vCPUs, summing to 8.3 min.", "r²SCAN relaxation in a fixed cell, 6 runs (cell with vacuum): from 25 s (28 atoms, 10 k-points, 6 steps) to 50 s (56 atoms, 12 k-points, 5 steps) on 16 vCPUs (AMD EPYC), summing to 3.6 min.", "r²SCAN relaxation in a fixed cell (14 atoms, 15 k-points, cell with vacuum, 5 steps): 27 s on 4 vCPUs (AMD EPYC).", "r²SCAN single point, 10 runs: from 9 s (28 atoms, 72 k-points) to 45 s (56 atoms, 24 k-points, cell with vacuum) on 16 vCPUs, summing to 4.1 min.", "r²SCAN single point, 6 runs: from 12 s (14 atoms, 54 k-points) to 31 s (28 atoms, 10 k-points, cell with vacuum) on 4 vCPUs (AMD EPYC), summing to 1.9 min.", "r²SCAN single point with band energies, 3 runs (cell with vacuum): from 53 s (28 atoms, 64 k-points, bands at 32 k-points) to 84 s (84 atoms, 6 k-points, bands at 14 k-points) on 16 vCPUs (AMD EPYC), summing to 3.6 min.", "r²SCAN single point with band energies, 2 runs (14 atoms, bands at 1 k-point): 8 s (24 k-points) and 14 s (96 k-points) on 4 vCPUs (AMD EPYC).", "HSE06 single point with band energies (14 atoms, 96 k-points, bands at 1 k-point): 35 s on 16 vCPUs (AMD EPYC).", "HSE06 single point, 3 runs (cell with vacuum): from 22 s (14 atoms, 15 k-points) to 2.4 min (56 atoms, 4 k-points) on 16 vCPUs, summing to 4.0 min.", "Together these used 6.6 vCPU-hours.", "These runs were for 4 cuts of its faces together."]}}